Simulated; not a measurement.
{"formula": "LiCe(BH4)3Cl", "space_group": "I-43m", "property": "effective masses", "method": {"name": "r²SCAN without spin–orbit coupling or phonons, as the bare bands' conductivity masses, averaged over each edge's carriers at 300 K", "program": "The DFT code and BoltzTraP2 26.3.1"}, "notes": ["The distance to the next band is the least at one k-point, among the states within 0.1 eV of the edge.", "A density-of-states mass is that of one band with both spins which would hold as many carriers.", "The moments are held in their order, which a real crystal may have lost at 300 K. Another order, even of nearly the same energy, can halve or double a heavy mass.", "Values are capped at 50 mₑ. A heavier mass is only rough, and the interpolation's noise can make it far too light.", "The remaining notes are on the crystal's structure and ground state.", "r²SCAN leaves the 4f electron of trivalent Ce at the Fermi level, which can make an insulator a metal. A partly filled 4f shell has several states in r²SCAN, and a calculation can end in one that is up to 0.1 eV per atom above the lowest.", "r²SCAN can choose the wrong magnetic order, or give one to a crystal that really has none."], "caution": "Some of these results are doubtful; see the notes after them.", "structure": {"cell": {"a": 11.734}, "sites": [["Li", "2a", 0, 0, 0], ["Li", "6b", 0, 0.5, 0.5], ["Ce", "8c", 0.1521, 0.1521, 0.1521], ["B", "24g", 0.1215, 0.1215, 0.3684], ["H", "24g", 0.1139, 0.1139, 0.4704], ["H", "24g", 0.194, 0.194, 0.3458], ["H", "48h", 0.0321, 0.1521, 0.3226], ["Cl", "8c", 0.3933, 0.3933, 0.3933]], "relaxed_in": "r²SCAN", "starting_structure": "a calculated one from the Open Quantum Materials Database"}, "values": {"electron_mass_mₑ": "over 50", "electron_density_of_states_mass_mₑ": 29, "effective_density_of_conduction_states_at_300_K_per_cm3": 3.9e+21, "conduction_bottom_at": "Γ", "distance_to_the_next_conduction_band_of_its_spin_eV": 0.0, "distance_to_the_conduction_bottom_of_the_other_spin_eV": 0.86, "hole_mass_mₑ": "over 50", "hole_density_of_states_mass_mₑ": 29, "effective_density_of_valence_states_at_300_K_per_cm3": 4e+21, "valence_top_at": "N", "distance_to_the_next_valence_band_of_its_spin_eV": 0.0, "distance_to_the_valence_top_of_the_other_spin_eV": 2.8}, "ground_state": {"method": "r²SCAN", "program": "dft", "energy_above_hull_meV_per_atom": 27, "magnetic_order": "ferromagnetic", "kind_of_order_is_decided_in_this_method": false}, "notes_on_the_results": {"notes": ["Electrons, whose edge lies at Γ: 5200 mₑ in all directions. Their density-of-states mass, that of one band with both spins which would hold as many carriers as all their valleys do, is 28.7 mₑ. Two bands of one spin meet at the edge, to within 5 meV. The other spin's edge lies about 0.86 eV higher.", "The valence band comes within 0.02 eV of its top at Γ too.", "Holes, whose edge lies at N: 2500 mₑ in all directions. Their band comes within 0.02 eV of that edge at Γ, where the gap counts as direct. Their density-of-states mass, that of one band with both spins which would hold as many carriers as all their valleys do, is 29.2 mₑ. At the edge's own wavevector, the next band of its spin lies 0.01 eV lower. Among the states within 0.1 eV of the edge, that vertical distance falls to zero. The other spin's edge lies about 2.80 eV lower.", "The gap of these bands, 0.99 eV, is well under HSE06's, 4.58, so their edges may be other states than the real ones, or have other shapes.", "The conduction band may be cerium's 4f, which r²SCAN misplaces.", "A check of the slopes at some points suggests that the interpolation makes the electrons about 8% too heavy.", "A check of the slopes at some points suggests that the interpolation makes the holes about 11% too heavy.", "The remaining notes are on the crystal's structure and ground state.", "The magnetic order is undecided, since the lowest states are too close to rank with confidence.", "Beside the open 4f shell of trivalent Ce, the gap in r²SCAN usually opens at the 4f levels, and one of this size was typically a third of HSE06's in our tests."], "on_the_method": {"known_error": "We have no test on magnets or on bands as narrow as its electrons' and holes', whose masses depend strongly on the functional, and whose real carriers often hop as small polarons."}}, "run_times": {"this_property": ["r²SCAN single point with band energies, 4 runs (72 atoms, 4×4×4 k-mesh, spin-polarised): from 47 s (bands at 8 k-points) to 9.5 min (bands at 320 k-points) on 16 vCPUs (Intel Xeon), summing to 21 min.", "BoltzTraP2, band interpolation and Boltzmann transport (72 atoms, 16 bands, 8 irreducible k-points): 4 s on 4 vCPUs (Intel Xeon).", "Together these used 5.6 vCPU-hours."]}}